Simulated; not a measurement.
{"formula": "NaAlSi2O6", "space_group": "C2/c", "property": "effective masses", "method": {"name": "r²SCAN without spin–orbit coupling or phonons, as the bare bands' conductivity masses, averaged over each edge's carriers at 300 K", "program": "The DFT code and BoltzTraP2 26.3.1", "known_error": "We have no test on bands as narrow as its holes', whose masses depend strongly on the functional, and whose real carriers often hop as small polarons, while in our tests the electrons' masses of 12 semiconductors were 8% off HSE06's."}, "notes": ["A carrier's mass is the harmonic mean over directions.", "The distance to the next band is the least at one k-point, among the states within 0.1 eV of the edge.", "The remaining notes are on the crystal's structure and ground state.", "The gap in r²SCAN is typically 20 to 30% too narrow, by our tests."], "caution": "The crystal's structure or ground state is in some doubt; see the notes after the results.", "values": {"electron_mass_mₑ": 0.45, "electron_masses_by_direction_mₑ": {"along b": 0.44, "at 35° from c": 0.45, "at 35° from the normal to the bc plane": 0.45}, "electron_density_of_states_mass_mₑ": 0.44, "effective_density_of_conduction_states_at_300_K_per_cm3": 7.3e+18, "conduction_bottom_at": "Γ", "distance_to_the_next_conduction_band_eV": 3.2, "hole_mass_mₑ": 5.1, "hole_masses_by_direction_mₑ": {"at 14° from c": 3.0, "at 14° from the normal to the bc plane": 7.4, "along b": 8.6}, "hole_density_of_states_mass_mₑ": 5.8, "effective_density_of_valence_states_at_300_K_per_cm3": 3.5e+20, "valence_top_at": "Γ", "distance_to_the_next_valence_band_eV": 0.0}, "structure": {"cell": {"a": 9.431, "b": 8.562, "c": 5.228, "beta": 107.63}, "sites": [["Na", "4e", 0, 0.1995, 0.25], ["Al", "4e", 0, 0.5936, 0.25], ["Si", "8f", 0.2093, 0.0936, 0.7716], ["O", "8f", 0.1092, 0.4237, 0.1284], ["O", "8f", 0.1385, 0.2635, 0.7055], ["O", "8f", 0.1463, 0.0075, 0.9935]], "relaxed_in": "r²SCAN", "starting_structure": "a measured one from the Crystallography Open Database"}, "ground_state": {"method": "r²SCAN", "program": "dft", "energy_above_hull_meV_per_atom": 0, "magnetic_order": "none"}, "notes_on_the_results": {"notes": ["The remaining notes are on the crystal's structure and ground state.", "Learned potentials relaxed some other structures of this formula and put them higher, and DFT didn't calculate them, so one may still be lower."]}, "run_times": {"this_property": ["r²SCAN single point with band energies, 5 runs (20 atoms, 48 k-points): from 6 s (bands at 84 k-points) to 11 s (bands at 286 k-points) on 16 vCPUs (AMD EPYC), summing to 42 s.", "BoltzTraP2, band interpolation and Boltzmann transport (20 atoms, 6 bands, 538 irreducible k-points): 7 s on 4 vCPUs (Intel Xeon).", "Together these used 12 vCPU-minutes."]}}